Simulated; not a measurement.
{"formula": "InSnO2", "space_group": "R-3m", "property": "relaxed structure and formation energy", "method": {"name": "r²SCAN", "program": "dft", "known_error": "On oxides and halides in our tests, it missed measured formation enthalpies by 0.07 eV per atom and volumes by 1% on average. Its competing phases and elements may have used one too. Put on one zero, their energies agreed within 0.13 meV per atom in nine of ten, but about one magnetic run in fifty ended in another state."}, "notes": ["A learned potential took the relaxation's first steps, and DFT finished it. No distortion of lower symmetry was looked for, except any that an order of spins or orbitals brings, so the crystal may be unstable against one.", "The values with spin–orbit coupling rest on a further run, with no atom moved. All the others leave it out.", "The hull is built from a list of measured and predicted phases of these elements, in the same method. Most of those were relaxed by a learned potential and then loosely by DFT, which in a few left the potential's cell as it was.", "The states at the Fermi level are averaged over about 0.1 eV.", "Our list of phases has no other structure of this formula, so none was compared."], "structure": {"cell": {"a": 3.279, "c": 20.344}, "sites": [["In", "3a", 0, 0, 0], ["Sn", "3b", 0, 0, 0.5], ["O", "6c", 0, 0, 0.3873]], "relaxed_in": "r²SCAN", "before_relaxation": {"source": "a calculated one from the Alexandria database", "space_group": "R-3m", "cell": {"a": 3.292, "c": 20.477}, "sites": [["In", "3a", 0, 0, 0], ["Sn", "3b", 0, 0, 0.5], ["O", "6c", 0, 0, 0.3878]]}}, "values": {"formation_energy_eV_per_atom": -1.4, "energy_above_hull_meV_per_atom": 107, "cohesive_energy_eV_per_atom": 4.24, "band_gap_eV": 0.0, "states_at_fermi_level_per_eV_per_atom": 0.12, "unenhanced_sommerfeld_coefficient_mJ_per_K2_per_mol_of_atoms": 0.28, "density_g_per_cm3": 6.98, "volume_Å3_per_atom": 15.79, "magnetic_order": "none", "formation_energy_with_spin_orbit_eV_per_atom": -1.394, "band_gap_with_spin_orbit_eV": 0.0, "states_at_fermi_level_with_spin_orbit_per_eV_per_atom": 0.12, "dimensions_of_bonding": 3, "is_polar": false, "nearest_neighbours_Å": {"In–O": 2.19, "Sn–O": 2.29}, "neighbours": {"In": "6 O at 2.19 Å [InO₆ octahedron, angles 83 to 97°]", "Sn": "2 O at 2.29 Å (180° apart)", "O": "3 In at 2.19 Å and 1 Sn at 2.29 Å"}, "shortest_distances_of_other_pairs_Å": {"In–In": 3.28, "Sn–Sn": 3.28, "In–Sn": 3.88}, "lowest_mixture_of_other_formulas": [{"formula": "In2O3", "space_group": "Ia-3", "share_of_atoms": 0.625, "formation_energy_eV_per_atom": -1.851, "structure_is_from": "the Materials Project"}, {"formula": "SnO2", "space_group": "P4_2/mnm", "share_of_atoms": 0.188, "formation_energy_eV_per_atom": -1.869, "structure_is_from": "the Materials Project"}, {"formula": "Sn", "share_of_atoms": 0.188}], "energy_above_that_mixture_meV_per_atom": 107}, "notes_on_the_results": {"notes": ["Through its 6 O, In shares edges with 6 In. That count leaves out Sn.", "The formation energy is relative to tetragonal In, grey Sn and O₂ molecules.", "No moments survive from a start with parallel spins. The first, coarse run had moments, which died in the relaxation."]}, "run_times": {"relaxation_and_ground_state": ["The learned potential PET-MAD, first guess at the structure, which DFT may not use (4 atoms): 13 s on 4 vCPUs (Intel Xeon).", "r²SCAN single point, 3 runs (4 atoms): from 4 s (196 k-points, spin-polarised) to 6 s (338 k-points, spin-polarised, light settings) on 4 vCPUs, summing to 14 s.", "r²SCAN relaxation, 3 runs (4 atoms, 5 steps): from 10 s to 12 s (both of those: 722 k-points, spin-polarised) on 4 vCPUs (AMD EPYC), summing to 33 s.", "r²SCAN single point with band energies (4 atoms, 722 k-points, bands at 319 k-points): 7 s on 4 vCPUs (AMD EPYC 9R45).", "r²SCAN single point with density of states (4 atoms, 2,700 k-points): 9 s on 4 vCPUs (AMD EPYC 9R45).", "r²SCAN+SOC single point with density of states (4 atoms, 2,700 k-points): 40 s on 4 vCPUs (Intel Xeon Platinum 8375C).", "Together these used 7.7 vCPU-minutes."]}}